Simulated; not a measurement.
{"formula": "Ca2AgF6", "space_group": "P4_2/mnm", "property": "orbital make-up of the electronic states", "method": {"name": "r²SCAN, with Löwdin's projections of the states", "program": "our DFT code", "known_error": "In our tests on 61 crystals, our DFT code and VASP agreed within 0.05 eV on a centre and 1 point on a share nine times in ten, but another choice of orbitals often changes a share by 10 to 60% of itself, and typically moves a centre by 0.1 eV, or by 0.3 for an early metal's d and 0.7 for a metal's p."}, "notes": ["Our DFT code projects the states on free atoms' orbitals, made orthogonal by Löwdin's method, and our own script averages over energy, so counts and shares are approximate.", "A shell's centre is the mean energy of the middle 80% of its filled states, over all its element's atoms, and its marks are the means around their 10% and 90% points. Its count includes its share of the bonds, so a formally empty shell has one too.", "What a shell has below the lowest energy that is counted, as in the 2s bands of N, O and F, is left out, so its count can be short.", "Energies are from the valence-band top, and states are counted down to −12 eV. A shell may have gaps between its marks, so its centre is a mean and needn't be a level. Weight in a distant band can pull a mark far out, and the centre too.", "The shares of the highest filled and the lowest empty state are means over any states that are degenerate with them. Those within 0.3 eV can differ, since a flatter band nearby can outweigh that state.", "The rest of the states lies in shells that aren't named, such as most elements' outer s, or in no orbital, as between the atoms. Most metals' empty p shells aren't projected on, so their neighbours' counts and shares take in part of that weight.", "The empty d shell of Ca is projected on for the shares, and not for the counts.", "The d shell of Ca is wide enough to take in part of the neighbours' states, so its weight in the filled states can be too high.", "The remaining notes are on the crystal's structure and ground state.", "r²SCAN can choose the wrong magnetic order, or give one to a crystal that really has none."], "caution": "The crystal's structure or ground state is in some doubt; see the notes after the results.", "values": {"filled_shells": {"Ag 4d": {"electrons_per_atom": 9.3, "centre_eV": -2.39, "lower_mark_eV": -4.4, "upper_mark_eV": -0.4}, "F 2p": {"electrons_per_atom": 5.8, "centre_eV": -2.78, "lower_mark_eV": -4.1, "upper_mark_eV": -1.6}}, "shares_within_0.3_eV_of_the_valence_band_top_percent": {"Ag 4d": 56, "F 2p": 41, "Ca 3d": 1, "the rest": 2}, "shares_within_0.3_eV_of_the_conduction_band_bottom_percent": {"Ag 4d": 62, "F 2p": 34, "Ca 3d": 1, "the rest": 3}, "shares_of_the_highest_filled_state_percent": {"Ag 4d": 55, "F 2p": 42, "Ca 3d": 1, "the rest": 2}, "shares_of_the_lowest_empty_state_percent": {"Ag 4d": 63, "F 2p": 33, "Ca 3d": 2, "the rest": 3}}, "structure": {"cell": {"a": 5.044, "c": 10.899}, "sites": [["Ag", "2a", 0, 0, 0], ["Ca", "4e", 0, 0, 0.3328], ["F", "4f", 0.2944, 0.2944, 0], ["F", "8j", 0.3087, 0.3087, 0.3303]], "relaxed_in": "r²SCAN", "starting_structure": "a calculated one from the Alexandria database"}, "ground_state": {"method": "r²SCAN", "program": "our DFT code", "energy_above_hull_meV_per_atom": 102, "magnetic_order": "antiferromagnetic"}, "notes_on_the_results": {"notes": ["The remaining notes are on the crystal's structure and ground state.", "Without a U, the gap in r²SCAN of a compound with moments on an open d shell can be several times too narrow."]}, "run_times": {"this_property": ["Our DFT code, r²SCAN single point with density of states, 2 runs (36 atoms, 54 k-points, 330-point k-mesh for the density of states, spin-polarised): 3.1 to 4.0 min each on 16 vCPUs (AMD EPYC).", "Of these, the runs added for the analysis of the shells (methods run: r²SCAN) used 65 vCPU-minutes.", "Of these, the runs added for the analysis of the band edges (methods run: r²SCAN) used 50 vCPU-minutes.", "A calculation may also rest on runs that weren't added for it."]}}